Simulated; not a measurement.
{"formula": "Sr2FePdO6", "space_group": "R-3", "property": "band gap", "method": {"name": "HSE06, without phonons or spin–orbit coupling", "program": "dft", "known_error": "In our tests HSE06 and r²SCAN disagreed on which magnets are half-metals, as on Co₂MnSi and Co₂FeSi, and we have no test of one spin's gap against measurement."}, "notes": ["HSE06 exaggerates a metal's splitting of the spins, and can make a half-metal of one that really has no such gap, or no moments.", "The calculation keeps the crystal's symmetry, so it could miss a gap that needs orbitals or charges to order, or atoms to pair.", "Spin–orbit coupling, which is left out, can open a gap in a partly filled 4d or 5d shell.", "The remaining notes are on the crystal's structure and ground state.", "r²SCAN+U can choose the wrong magnetic order, or give one to a crystal that really has none."], "caution": "The crystal's structure or ground state is in some doubt; see the notes after the results.", "values": {"band_gap_eV": 0.0, "gap_of_one_spin_eV": 2.19, "sizes_of_the_largest_moments_within_atomic_spheres_μB": {"Fe": 3.88, "O": 0.17, "Pd": 0.11}}, "structure": {"cell": {"a": 5.573, "c": 13.441}, "sites": [["Sr", "6c", 0, 0, 0.2501], ["Fe", "3a", 0, 0, 0], ["Pd", "3b", 0, 0, 0.5], ["O", "18f", 0.0013, 0.4569, 0.7493]], "relaxed_in": "r²SCAN+U (U = 2.5 eV on Fe)", "starting_structure": "a calculated one from the Alexandria database"}, "ground_state": {"method": "r²SCAN+U", "program": "dft", "energy_above_hull_meV_per_atom": 37, "band_gap_eV": 0.0, "magnetic_order": "ferrimagnetic"}, "notes_on_the_results": {"notes": ["It is a half-metal in HSE06: the majority spin has a gap of 2.19 eV, with the Fermi level about 0.3 eV above the gap's lower edge.", "In r²SCAN+U it is a half-metal too.", "The remaining notes are on the crystal's structure and ground state.", "In its magnetic order, a distortion shifts atoms by up to 0.02 Å, which is averaged out in the structure that is given.", "The crystal comes out as a metal with its U, which suits insulators: a U favours moments, and an order of charges or orbitals that would open a gap can be missed."]}, "run_times": {"this_property": ["HSE06 single point with band energies, 2 runs (20 atoms, 64 k-points, bands at 9 k-points, spin-polarised): 8.5 to 8.8 min each on 16 vCPUs (AMD EPYC).", "PBEsol+U single point, 2 runs (20 atoms, 16 k-points, spin-polarised): 8 s each on 4 vCPUs (AMD EPYC).", "PBEsol+U search for the lowest filling of the orbitals (20 atoms, 16 k-points, spin-polarised, light settings): 7 s on 4 vCPUs (AMD EPYC).", "Together these used 4.6 vCPU-hours."]}}